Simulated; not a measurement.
{"material": "amorphous SiO₂/largely crystalline HfO₂ with an oxide layer of 75% Ge and 25% Dy", "family": "dipole layers between amorphous silica and largely crystalline hafnia", "design": {"dopant": "Dy", "codopant": "Ge", "share": 75}, "added_cations_1e14_per_cm2": {"Dy": 1.81, "Ge": 5.44}, "method": "Learned potentials made this structure. NEP89 quenched the two films, and PET-MAD relaxed them, and then, with every mass set to 25 u, melted the middle of the stack at 5000 K, held it at 3200 K for 4.5 ps, cooled it to 1400 K in 9 ps and then to 100 K, and relaxed it. r²SCAN in our DFT code at 500 eV (PAW, Γ point, dipole correction) then relaxed it for up to 12 steps, towards 0.12 eV/Å. Atoms tagged 0 stayed where the potentials put them, and those tagged 2 moved as one body. The undoped stacks' and crystalline oxides' values were calculated beforehand in our DFT code, with the same PAW files. A threshold shift is the vacuum step of a blank, which is the same stack with a layer of HfO₂, less this stack's. The learned potential is poor for open 4f shells, so it melted Y in place of Dy, and only the DFT relaxation tells the two apart. There Dy is trivalent, with its 4f electrons held in the core, so their levels are left out of the gap.", "check_against_measurements": "This method missed its check: for six elements, differences between mean shifts were 0.32 V off, where 0.25 was allowed and predicting no change gives 0.44. That supports a large change's direction, and not its size. The other quantities are unchecked. Measured with Dy alone, in other stacks: about −0.25 V from a 1 nm cap, of which an unknown share reached the interface (Van Elshocht et al., Journal of Vacuum Science and Technology B 27, 209, 2009). No measured shift was compared for Ge.", "limits": "There is no silicon channel, gate metal or fixed charge, and the layer was put at the interface by hand. The potentials have no explicit long-range electrostatics. PET-MAD's energies favour large dipoles more than r²SCAN's do, so it probably exaggerates differences between layers. The slab's free faces can set its gap. The melt's height is fixed by an assumed volume for each oxide, which the added thickness mostly repeats.", "note": "This is one small glass. Its step scatters from glass to glass by 0.6 to 1.2 V, depending on the layer, so only the mean of many is a prediction. A state's shares are as our DFT code divides it among the atoms, and another division would give other shares.", "caution": "Some of these results are doubtful; see the notes after them.", "zero_of_the_shifts": "The blank only adds HfO₂ to HfO₂, which should shift nothing, yet its vacuum step lies 0.26 ± 0.05 V from that of the stack with no layer, for an unknown cause. So the zero of these shifts is unsure by about that much, and those from the blank were mostly more negative than the measured ones. This layer's mean shift is negative from the blank and positive from the stack with no layer, so the calculation doesn't show which way it moves a threshold.", "threshold_shift_of_all_cells_V": {"mean": -0.14, "standard_error": 0.072, "cells": 127, "mean_from_the_stack_with_no_layer": 0.128}, "r2SCAN": {"vacuum_step_hafnia_less_silica_eV": -0.039, "slab_gap_eV": 3.795, "highest_filled_state_shares": {"Si": 0.0, "O": 0.96, "Hf": 0.04, "Ge": 0.0, "Dy": 0.0}, "lowest_empty_state_shares": {"Si": 0.23, "O": 0.63, "Hf": 0.06, "Ge": 0.08, "Dy": 0.01}, "threshold_shift_V": -1.209, "largest_force_left_eV_per_angstrom": 0.09, "dopants": {"Dy": {"effective_coordination_number": 5.01, "oxygen_bond_angstrom": 2.283, "share_of_its_oxygens_on_Si": 0.64, "share_of_its_oxygens_on_Hf": 0.55}, "Ge": {"effective_coordination_number": 4.2, "oxygen_bond_angstrom": 1.774, "share_of_its_oxygens_on_Si": 0.3, "share_of_its_oxygens_on_Hf": 0.55}}, "Si_O_Si_bridges": 41, "oxygens_on_one_Si": 14, "O_O_bonds": 0}, "structure_from_the_learned_potentials": {"cell_angstrom": [10.5, 10.5, 29.0], "elements": "Si O O O O O O Si O Si O O Si O Si Si O O O O O O O Si O Si Si Si O Si O O Si O Si O O O Si Si O O O O O O Si Si O O O O O O Si Si O O O O O Si Si O O O O Si O Si O Si Hf O O Hf O O Hf Hf Hf O O Hf O O Hf O O O O O O Hf Hf O O Hf O O O O O O O O Hf O O Hf O O Hf Hf O O Hf O O O O O O Hf O Hf O O O Hf O O O Hf Hf Hf Hf O O O O O Hf Hf O O O O O O O O Ge Ge O O Ge O Ge Ge O O O Dy Ge O Dy", "tags": "11101010101011101001100101010110001111101001011000011100110100110100000121111222111222112121221211121112111222122122121122212111121221212121222211111111111111111111111", "positions_angstrom": [[6.496, 3.812, 13.112], [1.7, 0.679, 11.644], [7.754, 4.954, 12.934], [4.388, 4.452, 6.076], [2.75, 8.577, 11.912], [7.135, 4.186, 6.009], [9.903, 0.96, 13.463], [8.097, 5.47, 6.384], [6.535, 2.804, 11.858], [2.338, 1.19, 5.82], [6.196, 1.354, 9.797], [5.652, 2.505, 7.453], [4.971, 8.058, 9.503], [7.518, 8.664, 13.434], [8.667, 5.23, 11.557], [0.326, 8.301, 8.445], [7.632, 8.303, 11.028], [5.387, 7.601, 8.054], [7.51, 8.94, 6.987], [5.522, 9.195, 10.393], [3.76, 6.913, 13.878], [2.685, 3.723, 7.788], [7.8, 0.941, 7.578], [9.775, 2.838, 10.007], [9.202, 10.196, 5.432], [5.914, 1.385, 11.386], [0.176, 9.542, 5.763], [3.722, 8.418, 13.172], [9.549, 5.746, 5.683], [2.898, 1.758, 11.382], [9.474, 6.635, 11.618], [5.148, 8.707, 5.792], [6.307, 1.23, 8.225], [0.181, 9.492, 7.377], [2.363, 7.452, 10.777], [5.203, 4.847, 12.972], [9.499, 8.217, 9.363], [3.792, 7.134, 9.971], [7.5, 4.581, 9.003], [5.132, 10.328, 6.048], [7.486, 5.345, 10.419], [1.743, 5.409, 5.848], [5.978, 4.854, 8.29], [1.977, 6.127, 11.556], [0.517, 6.892, 7.655], [3.166, 1.874, 9.75], [2.112, 3.001, 15.837], [0.481, 6.482, 6.081], [0.49, 7.967, 5.295], [2.345, 2.781, 5.363], [3.814, 0.568, 5.503], [5.307, 8.234, 12.643], [1.521, 8.247, 9.595], [9.71, 4.041, 11.161], [2.765, 4.144, 6.218], [6.256, 7.944, 6.723], [8.33, 3.156, 9.214], [6.965, 0.228, 15.741], [8.501, 5.274, 7.96], [2.571, 3.145, 12.067], [6.557, 0.323, 5.385], [7.849, 10.387, 6.316], [6.6, 9.089, 11.986], [10.098, 9.244, 11.738], [1.267, 0.123, 5.191], [0.7, 2.741, 9.191], [5.297, 0.058, 7.674], [2.272, 2.344, 8.533], [1.971, 1.234, 7.404], [5.749, 4.013, 6.899], [7.004, 6.656, 6.104], [9.227, 8.116, 10.959], [10.052, 2.274, 23.374], [2.11, 7.608, 19.311], [5.547, 5.524, 15.642], [7.947, 4.471, 18.332], [4.696, 0.37, 19.42], [3.654, 4.023, 23.801], [2.212, 7.522, 22.279], [4.803, 5.771, 23.367], [0.638, 5.84, 19.689], [7.712, 6.488, 17.771], [4.055, 8.322, 17.201], [10.05, 5.774, 23.383], [6.052, 5.772, 21.782], [6.094, 0.521, 23.748], [0.78, 9.403, 19.399], [9.428, 10.094, 18.809], [8.902, 7.525, 23.809], [1.959, 7.788, 16.084], [8.906, 0.53, 23.809], [4.025, 0.944, 16.803], [8.903, 4.022, 23.804], [4.801, 9.269, 23.373], [8.627, 8.073, 18.678], [0.802, 9.267, 21.797], [5.864, 4.784, 18.043], [8.11, 0.491, 17.415], [0.028, 8.137, 17.71], [0.845, 4.025, 23.747], [7.422, 7.868, 20.223], [3.682, 5.78, 17.688], [7.146, 3.78, 20.124], [3.33, 9.27, 21.985], [10.14, 7.621, 20.019], [6.522, 3.106, 14.525], [5.805, 9.135, 19.726], [8.581, 2.275, 21.985], [0.846, 0.524, 23.747], [7.467, 7.524, 22.276], [9.166, 4.281, 16.717], [3.654, 7.522, 23.8], [10.053, 9.273, 23.384], [4.302, 5.115, 19.516], [8.58, 9.276, 21.998], [3.326, 5.772, 21.984], [6.098, 2.054, 19.734], [0.809, 2.273, 21.792], [4.348, 3.002, 19.187], [7.157, 0.409, 20.146], [0.8, 5.776, 21.796], [3.333, 2.271, 21.991], [6.095, 4.028, 23.748], [3.021, 1.338, 18.59], [3.655, 0.52, 23.804], [5.669, 6.802, 17.298], [8.858, 8.965, 16.051], [1.076, 5.742, 17.628], [9.545, 4.827, 19.41], [7.468, 0.525, 22.281], [5.077, 7.152, 19.341], [8.579, 5.775, 21.994], [6.094, 7.518, 23.743], [5.778, 6.537, 14.009], [7.465, 4.025, 22.276], [3.063, 9.805, 16.142], [4.801, 2.272, 23.38], [10.135, 6.631, 15.284], [6.055, 2.278, 21.797], [6.24, 7.892, 15.55], [0.844, 7.524, 23.757], [6.055, 9.268, 21.79], [2.216, 4.021, 22.275], [2.217, 0.521, 22.276], [1.122, 4.226, 15.238], [2.374, 4.674, 20.016], [0.827, 9.65, 15.157], [9.604, 1.221, 16.352], [1.885, 10.187, 17.785], [2.104, 2.785, 17.426], [7.144, 2.264, 17.881], [3.641, 9.58, 14.238], [7.372, 9.182, 15.101], [2.562, 7.149, 17.616], [4.368, 1.207, 11.829], [9.564, 1.388, 10.734], [0.041, 5.208, 16.263], [1.943, 0.462, 20.132], [10.485, 0.45, 11.885], [0.122, 0.779, 15.043], [6.934, 9.201, 18.044], [1.673, 1.59, 15.107], [3.494, 3.495, 15.15], [5.337, 3.203, 16.257], [0.1, 8.208, 15.972], [6.708, 0.189, 12.128], [2.792, 4.858, 13.196]]}, "structure_after_r2SCAN": {"cell_angstrom": [10.5, 10.5, 29.0], "elements": "Si O O O O O O Si O Si O O Si O Si Si O O O O O O O Si O Si Si Si O Si O O Si O Si O O O Si Si O O O O O O Si Si O O O O O O Si Si O O O O O Si Si O O O O Si O Si O Si Hf O O Hf O O Hf Hf Hf O O Hf O O Hf O O O O O O Hf Hf O O Hf O O O O O O O O Hf O O Hf O O Hf Hf O O Hf O O O O O O Hf O Hf O O O Hf O O O Hf Hf Hf Hf O O O O O Hf Hf O O O O O O O O Ge Ge O O Ge O Ge Ge O O O Dy Ge O Dy", "tags": "11101010101011101001100101010110001111101001011000011100110100110100000121111222111222112121221211121112111222122122121122212111121221212121222211111111111111111111111", "positions_angstrom": [[6.486, 3.911, 13.073], [1.701, 0.754, 11.642], [7.776, 5.012, 12.903], [4.388, 4.452, 6.076], [2.751, 8.676, 11.855], [7.135, 4.186, 6.009], [9.863, 1.081, 13.367], [8.097, 5.47, 6.384], [6.513, 2.894, 11.822], [2.338, 1.19, 5.82], [6.187, 1.416, 9.783], [5.652, 2.505, 7.453], [4.97, 8.119, 9.482], [7.572, 8.758, 13.326], [8.684, 5.271, 11.536], [0.326, 8.301, 8.445], [7.632, 8.365, 10.948], [5.387, 7.601, 8.054], [7.51, 8.94, 6.987], [5.54, 9.29, 10.305], [3.799, 7.043, 13.788], [2.685, 3.723, 7.788], [7.8, 0.941, 7.578], [9.776, 2.869, 9.977], [9.202, 10.196, 5.432], [5.91, 1.464, 11.372], [0.176, 9.542, 5.763], [3.752, 8.545, 13.097], [9.549, 5.746, 5.683], [2.91, 1.817, 11.37], [9.466, 6.686, 11.608], [5.148, 8.707, 5.792], [6.307, 1.23, 8.225], [0.181, 9.492, 7.377], [2.363, 7.532, 10.748], [5.227, 4.974, 12.882], [9.504, 8.203, 9.345], [3.804, 7.199, 9.973], [7.495, 4.594, 9.006], [5.132, 10.328, 6.048], [7.501, 5.39, 10.399], [1.743, 5.409, 5.848], [5.978, 4.854, 8.29], [1.936, 6.219, 11.507], [0.517, 6.892, 7.655], [3.175, 1.869, 9.731], [2.115, 3.213, 15.679], [0.481, 6.482, 6.081], [0.49, 7.967, 5.295], [2.345, 2.781, 5.363], [3.814, 0.568, 5.503], [5.329, 8.36, 12.553], [1.545, 8.316, 9.546], [9.718, 4.078, 11.123], [2.765, 4.144, 6.218], [6.256, 7.944, 6.723], [8.32, 3.172, 9.201], [7.037, 0.406, 15.575], [8.501, 5.274, 7.96], [2.612, 3.238, 11.989], [6.557, 0.323, 5.385], [7.849, 10.387, 6.316], [6.636, 9.183, 11.918], [10.11, 9.297, 11.685], [1.267, 0.123, 5.191], [0.705, 2.763, 9.167], [5.297, 0.058, 7.674], [2.272, 2.344, 8.533], [1.971, 1.234, 7.404], [5.749, 4.013, 6.899], [7.004, 6.656, 6.104], [9.225, 8.158, 10.942], [10.123, 2.548, 23.179], [2.164, 7.852, 19.14], [5.579, 5.706, 15.547], [8.003, 4.73, 18.147], [4.738, 0.633, 19.254], [3.726, 4.297, 23.606], [2.283, 7.795, 22.084], [4.874, 6.045, 23.172], [0.691, 6.112, 19.509], [7.758, 6.732, 17.589], [4.102, 8.57, 17.06], [10.122, 6.047, 23.187], [6.123, 6.046, 21.587], [6.165, 0.795, 23.553], [0.826, 9.652, 19.23], [9.478, 10.325, 18.618], [8.974, 7.798, 23.614], [2.026, 8.015, 15.905], [8.977, 0.804, 23.614], [4.068, 1.212, 16.638], [8.975, 4.296, 23.609], [4.872, 9.542, 23.177], [8.691, 8.312, 18.488], [0.873, 9.54, 21.602], [5.916, 5.055, 17.946], [8.111, 0.734, 17.286], [0.11, 8.347, 17.548], [0.916, 4.299, 23.552], [7.476, 8.141, 20.03], [3.739, 6.024, 17.543], [7.232, 4.021, 19.938], [3.401, 9.544, 21.79], [10.188, 7.887, 19.853], [6.485, 3.233, 14.492], [5.86, 9.403, 19.55], [8.653, 2.548, 21.79], [0.917, 0.797, 23.552], [7.539, 7.797, 22.08], [9.222, 4.517, 16.536], [3.725, 7.795, 23.604], [10.124, 9.546, 23.189], [4.349, 5.39, 19.38], [8.652, 9.549, 21.803], [3.397, 6.046, 21.788], [6.141, 2.324, 19.557], [0.88, 2.546, 21.596], [4.394, 3.258, 18.964], [7.22, 0.68, 19.911], [0.871, 6.05, 21.6], [3.404, 2.544, 21.795], [6.166, 4.302, 23.552], [3.062, 1.594, 18.439], [3.726, 0.793, 23.608], [5.718, 7.049, 17.172], [8.92, 9.127, 15.913], [1.146, 5.959, 17.444], [9.582, 5.142, 19.22], [7.54, 0.798, 22.086], [5.123, 7.415, 19.194], [8.651, 6.048, 21.799], [6.165, 7.792, 23.548], [5.822, 6.669, 13.913], [7.536, 4.298, 22.08], [3.122, 10.049, 16.009], [4.872, 2.545, 23.184], [10.209, 6.851, 15.1], [6.126, 2.552, 21.602], [6.278, 8.073, 15.407], [0.916, 7.798, 23.562], [6.126, 9.541, 21.595], [2.288, 4.295, 22.079], [2.289, 0.794, 22.081], [1.15, 4.439, 15.048], [2.429, 4.923, 19.84], [0.869, 9.875, 15.005], [9.622, 1.447, 16.232], [1.937, 10.434, 17.618], [2.098, 3.014, 17.265], [7.158, 2.529, 17.693], [3.698, 9.748, 14.114], [7.437, 9.344, 14.978], [2.607, 7.382, 17.443], [4.374, 1.258, 11.824], [9.565, 1.406, 10.663], [0.099, 5.439, 16.087], [1.984, 0.728, 19.95], [10.487, 0.506, 11.839], [0.13, 0.983, 14.932], [6.975, 9.428, 17.856], [1.668, 1.821, 14.933], [3.508, 3.698, 15.016], [5.301, 3.438, 16.229], [0.172, 8.418, 15.807], [6.741, 0.279, 12.075], [2.823, 4.975, 13.124]]}, "notes_on_the_results": {"known_limit": "Where our DFT code holds a lanthanide's 4f shell in the core, it uses pslibrary's PAW files with an added f projector. That projector was set by agreement with VASP, so a repeat in VASP isn't wholly independent. "}, "run_times": ["melt and quench of 2 cells with the learned potential PET-MAD, 64 runs (167 atoms): 2,056 to 4,812 s each on 4 vCPUs (AMD EPYC, Intel Xeon).", "r²SCAN relaxation in our DFT code, 127 runs (167 atoms): 103 to 2,742 s each on 16 vCPUs (AMD EPYC, Intel Xeon).", "HSE06 single point in our DFT code, 4 runs (167 atoms): 572 to 2,752 s each on 16 vCPUs (AMD EPYC, Intel Xeon)."]}